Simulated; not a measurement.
{"formula": "CoIr", "space_group": "R-3m", "property": "altermagnetism and spin splitting", "method": {"name": "r²SCAN", "program": "dft", "known_error": "Its classing of a given order agreed with a second analysis for all 137 antiferromagnets in our tests, so it is as sure as the calculated order and structure."}, "notes": ["The values leave out spin–orbit coupling.", "The remaining notes are on the crystal's structure and ground state.", "r²SCAN puts the magnetic metals Cr, Fe and Co too low in energy beside many of their compounds, so one that has been made can seem unstable, most of all where that element is among its competing phases.", "r²SCAN can give a metal moments that are too large, or that the real one lacks, and can choose the wrong order."], "caution": "The crystal's structure or ground state is in some doubt; see the notes after the results.", "structure": {"cell": {"a": 2.652, "c": 12.611}, "sites": [["Co", "3a", 0, 0, 0], ["Ir", "3b", 0, 0, 0.5]], "relaxed_in": "r²SCAN", "starting_structure": "a calculated one from the Open Quantum Materials Database"}, "values": {"is_altermagnet": false, "largest_spin_moment_within_a_sphere_μB": 2.01}, "ground_state": {"method": "r²SCAN", "program": "dft", "energy_above_hull_meV_per_atom": 46, "magnetic_order": "antiferromagnetic"}, "notes_on_the_results": {"notes": ["In the calculated order, spins are parallel out to 2.65 Å, and opposed in half of the Co–Co pairs at 4.47 Å and in none at 4.59 Å. The real crystal's pattern can be another.", "It isn't an altermagnet, since a translation takes one spin's atoms to the other's, which makes the two spins' bands the same at every k-point. None of the orders that were searched is one.", "The remaining notes are on the crystal's structure and ground state.", "Another structure of this formula, one from the Materials Project in space group P-6m2, lies 35 meV per atom below the crystal.", "In its magnetic order, a distortion shifts atoms by up to 0.01 Å, which is averaged out in the structure that is given."]}}